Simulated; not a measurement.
{"step": "cyclo[C(CH2CH3)(SiH2)CHCHCHCH]* → cyclo[C(CH2CH3)(SiH)CHCHCHCH]* + H*", "face": "IrSi(011)", "about": "Part of a network of reactions for the thermal atomic layer deposition of IrSi on itself. The slab was cut from the crystal at rev-vdW-DF2's lattice (a = 5.556, b = 3.295, c = 6.265 Å), and is 7.4 Å thick, with its lowest 50% of atoms held and Si outermost. In rev-vdW-DF2 it had the lowest surface energy, by only 1 to 3%, of 38 endings of 9 low-index faces that aren't polar, each in its smallest cell, at chemical potentials midway between those of the film's equilibria with its two neighbouring solids. In rev-vdW-DF2's tests of this slab with Cl, CO and an adatom, a finer k-mesh than the energies' moved an energy of adsorption by up to 0.03 eV (1.6%), and more held layers by 0.07 eV (4.1%), where the percentages are of those energies' mean size.", "method": "Plane-wave PAW DFT in our DFT code. rev-vdW-DF2 made the structures and vibrations, from starts that learned potentials proposed, and r²SCAN+rVV10, optB88-vdW and RPBE are single points on those structures. optB88-vdW is close kin to rev-vdW-DF2, so their agreement shows little, and RPBE has no dispersion, so it binds large fragments too weakly. A star marks what is adsorbed. Each fragment is alone in its cell on a clean face, where a film that grows is crowded and rough. Energies are electronic, with no zero-point energy unless they say so. The slab is Ir48Si48, with its lowest 48 atoms held, in a cell of 1.57 nm² by 25 Å, with a dipole correction. Its k-mesh is 2×2 shifted for structures and 2×2 shifted for energies, which are extrapolated from a Gaussian smearing of 0.2 eV. Each energy had a search for lower electronic states. rev-vdW-DF2's also tested for a magnet, and the other methods have spin only where it found one. Wavenumbers are with the slab held still, so by the reduced mass the stretch of a bond to one of its atoms is too low, by up to about half where that atom is much the lighter. Reactants and products are each at their lowest found, and apart, from runs that aren't among those timed here. Atoms count as bonded within 1.22 times the sum of their covalent radii plus 0.1 Å, and hollows of different stacking aren't told apart.", "search": "The learned potential PET-MAD began 18 scans and 40 guesses with the bonds half made, and refined the lowest, which it also tried at 24 other places. Another learned potential climbed from 32 copies of the lowest tops. DFT tried 4 of the lowest paths, and a lower one may exist. Moves between sites and conformers are taken to be faster than the step. One calculator jumped between all these structures, which is the likely cause of any warning on its trajectory's energy.", "known_errors": ["Against 15 barriers of small molecules on Ru, Rh, Ir and NiAl, derived from measurements (three are those of functionals that match molecular beams, one of them RPBE), the mean absolute error was 0.41 eV (46% of the mean size) in rev-vdW-DF2, 0.50 (55%) in r²SCAN+rVV10, 0.35 (39%) in optB88-vdW and 0.16 (18%) in RPBE. On average rev-vdW-DF2 put the 7 from the gas 0.56 eV (77%) too low, the 5 splittings on the surface 0.29 eV (31%) too low and the 3 recombinations 0.28 eV (22%) too high. In rev-vdW-DF2, 29 differences between them of over 0.2 eV (0.87 on average) were 58% off, and 86% had the right sign. So rev-vdW-DF2 missed our pass mark (0.2 eV and 25%, with differences under 50% off and 85% right in sign). RPBE met it. Trends between faces are barely tested. No measured case had a halogen, a precursor or a large ligand, or was on Mo or a silicide.", "A random 162 steps were searched again on PET-MAD alone, about three times as hard and from another seed. In rev-vdW-DF2 its top was over 0.1 eV lower (about 14% of a typical barrier) in 24, and that much higher in 11. Only 10 of the lower ones were converged saddles that lead to the products, and those were at most 0.5 eV lower.", "As a test of the program alone, VASP made r²SCAN+rVV10 single points on the same structures for 1099 steps of smaller fragments without spin. Its barriers differed from our DFT code's by a mean 0.004 eV (0.6% of their mean size), and by at most 0.03."], "outcome": "The top is a saddle that was converged on DFT's forces, with a negative curvature along its mode. DFT relaxations from its two sides gave the structures before and after it. Those could stop at 0.05 eV/Å, so either may be a shelf and no true minimum.", "top_above_the_reactants_eV": {"rev-vdW-DF2": 0.16, "r²SCAN+rVV10": 0.28, "optB88-vdW": 0.08, "RPBE": 0.04, "range": "0.24 eV, 171% of their mean size (0.20 eV without RPBE)"}, "reaction_energy_eV": {"rev-vdW-DF2": -0.07, "r²SCAN+rVV10": -0.13, "optB88-vdW": -0.01, "RPBE": -0.06, "range": "0.12 eV, of values near zero (0.12 eV without RPBE)", "signs": "too near zero to tell"}, "rates": {"about": "By transition-state theory, at kT/h over the highest in free energy of the top and the two sides, with no tunnelling, diffusion or count of equivalent paths. Where two fragments meet, a constant is per site, and is to be multiplied by both coverages. The adsorbate's atoms vibrate harmonically on a rigid slab, with imaginary modes and those under 50 cm⁻¹ raised to that, which understates the entropy of what is loosely bound.", "°C": [200, 300, 400], "forward": {"rev-vdW-DF2_zero_point_change_to_the_top_eV": -0.03, "rev-vdW-DF2_prefactor_over_the_top_at_300_°C_per_s": "5.1e+12", "log10_rate_constant_per_s": {"rev-vdW-DF2": [11.3, 11.6, 11.8], "r²SCAN+rVV10": [10.1, 10.6, 10.9], "optB88-vdW": [12.2, 12.3, 12.4], "RPBE": [12.6, 12.6, 12.7], "range": [2.5, 2.0, 1.8], "range_without_RPBE": [2.1, 1.7, 1.5]}}, "backward": {"rev-vdW-DF2_zero_point_change_to_the_top_eV": -0.02, "rev-vdW-DF2_prefactor_over_the_top_at_300_°C_per_s": "2.4e+12", "log10_rate_constant_per_s": {"rev-vdW-DF2": [10.2, 10.6, 10.8], "r²SCAN+rVV10": [8.2, 9.0, 9.5], "optB88-vdW": [11.6, 11.7, 11.8], "RPBE": [11.5, 11.7, 11.8], "range": [3.4, 2.7, 2.3], "range_without_RPBE": [3.4, 2.7, 2.3]}}}, "in_rev-vdW-DF2": {"apart": {"cyclo[C(CH2CH3)(SiH2)CHCHCHCH]*": "Si to 2 Ir; H to 1 Ir; C to 1 Si (×2); C to 1 Ir", "cyclo[C(CH2CH3)(SiH)CHCHCHCH]*": "Si to 2 Ir; C to 1 Si (×2); C to 1 Ir", "H*": "H to 1 Ir"}, "along_the_path": {"before": {"eV_against_the_top_on_the_structures_mesh": -0.1, "parting_Si9–H11_Å": 1.68, "bonded": "Si to 2 Ir; H to 1 Ir; C to 1 Si (×2); C to 1 Ir"}, "top": {"eV_against_the_top_on_the_structures_mesh": 0.0, "parting_Si9–H11_Å": 2.21, "bonded": "Si to 2 Ir and 1 Si; H to 1 Ir; C to 1 Si (×2)"}, "after": {"eV_against_the_top_on_the_structures_mesh": 0.0, "parting_Si9–H11_Å": 2.3, "bonded": "Si to 3 Ir and 1 Si; H to 1 Ir; C to 1 Si (×2)"}}, "at_the_top": {"bonds_to_the_slab_Å": {"Si9–Ir(s)": [2.34, 2.42], "Si9–Si(s)": [2.92], "H11–Ir(s)": [1.65], "C12–Si(s)": [1.96], "C18–Si(s)": [1.95]}, "own_bonds_Å": {"C1–C5": 1.53, "C5–C8": 1.54, "C8–Si9": 1.92, "Si9–H10": 1.55, "C8–C12": 1.58, "C12–C14": 1.5, "C14–C16": 1.36, "C8–C18": 1.56, "C16–C18": 1.5}, "bader_charge_e": -0.43, "bader_charges_e": {"C1": 0.02, "C5": 0.06, "C8": -0.6, "Si9": 1.99, "C12": -0.59, "C14": -0.06, "C16": -0.06, "C18": -0.58}, "work_function_eV": {"clean": 4.95, "with_it": 4.44}, "d_band_centre_of_the_bonded_atoms_when_clean_eV": -2.11, "largest_move_of_a_slab_atom_Å": 0.48, "wavenumbers_cm-1": "67 85 113 136 168 191 222 244 283 324 342 374 381 392 418 481 543 611 662 724 733 753 771 778 859 899 903 920 959 975 1022 1036 1054 1086 1095 1103 1180 1225 1262 1299 1310 1369 1428 1445 1449 1518 1780 1887 2906 2935 2943 2969 2970 2996 3011 3085 3104", "structure_Å": "C1 0.00 0.00 4.24; H2 -0.18 0.12 5.32; H3 -0.73 0.64 3.71; H4 1.00 0.40 4.03; C5 -0.14 -1.46 3.83; H6 -1.18 -1.79 4.02; H7 0.50 -2.10 4.46; C8 0.19 -1.78 2.35; Si9 -0.61 -0.60 1.07; H10 0.08 0.78 1.29; H11 -2.71 -1.28 1.30; C12 1.74 -1.63 2.06; H13 2.23 -0.92 2.75; C14 2.23 -3.05 2.18; H15 3.30 -3.30 2.23; C16 1.22 -3.95 2.20; H17 1.35 -5.03 2.25; C18 -0.12 -3.28 2.05; H19 -0.91 -3.69 2.70; Ir(s) -0.17 -1.51 -1.04; Ir(s) -2.71 -0.44 -0.12; Si(s) 2.11 -1.18 0.20; Si(s) -0.43 -3.67 0.17"}}, "doubts": ["Some of these results are doubtful; see the notes after them."], "notes_on_the_results": {"doubts": ["On a rigid slab the saddle has no imaginary mode, so its lowest one is left out of the rates."]}, "run_times": ["a search for a fragment's poses with the learned potential PET-MAD (115 atoms): 733 s on 16 vCPUs (AMD EPYC).", "a search for a step's saddles with the learned potential PET-MAD (115 atoms): 1,202 s on 16 vCPUs (AMD EPYC).", "rev-vdW-DF2 search for a saddle and its ends in our DFT code, with the learned potential PET-MAD choosing the steps, 2 runs (115 atoms): 824 to 2,217 s each on 16 vCPUs (AMD EPYC, Intel Xeon).", "rev-vdW-DF2 relaxation of a slab in our DFT code (96 atoms): 55 s on 16 vCPUs (AMD EPYC).", "rev-vdW-DF2 single point on a slab in our DFT code, with a search for lower electronic states, 3 runs (96 to 115 atoms): 29 to 996 s each on 16 vCPUs (AMD EPYC, Intel Xeon).", "r²SCAN+rVV10 single point on a slab in our DFT code, with a search for lower electronic states, 2 runs (96 to 115 atoms): 116 to 263 s each on 16 vCPUs (AMD EPYC, Intel Xeon).", "optB88-vdW single point on a slab in our DFT code, with a search for lower electronic states, 2 runs (96 to 115 atoms): 31 to 43 s each on 16 vCPUs (AMD EPYC).", "RPBE single point on a slab in our DFT code, with a search for lower electronic states, 2 runs (96 to 115 atoms): 21 to 83 s each on 16 vCPUs (AMD EPYC, Intel Xeon).", "searches for saddles and their ends with a learned potential, and not DFT (115 atoms): 25 s on one shared H100.", "rev-vdW-DF2 force constants of an adsorbate by finite differences in our DFT code, 4 runs (115 atoms): 483 to 1,477 s each on 16 vCPUs (AMD EPYC, Intel Xeon)."]}